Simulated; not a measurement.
{"formula": "LaMoON2", "space_group": "P2_1/c", "property": "orbital make-up of the electronic states", "method": {"name": "r²SCAN, with Löwdin's projections of the states", "program": "our DFT code", "known_error": "In our tests on 61 crystals, our DFT code and VASP agreed within 0.05 eV on a centre and 1 point on a share nine times in ten, but another choice of orbitals often changes a share by 10 to 60% of itself, and typically moves a centre by 0.1 eV, or by 0.3 for an early metal's d and 0.7 for a metal's p."}, "notes": ["Our DFT code projects the states on free atoms' orbitals, made orthogonal by Löwdin's method, and our own script averages over energy, so counts and shares are approximate.", "A shell's centre is the mean energy of the middle 80% of its filled states, over all its element's atoms, and its marks are the means around their 10% and 90% points. Its count includes its share of the bonds, so a formally empty shell has one too.", "What a shell has below the lowest energy that is counted, as in the 2s bands of N, O and F, is left out, so its count can be short.", "Energies are from the Fermi level, and states are counted down to −12 eV. A shell may have gaps between its marks, so its centre is a mean and needn't be a level. Weight in a distant band can pull a mark far out, and the centre too.", "Densities of states are of both spins, and are converged to about 5%, except beside narrow peaks and in dips. Those at the Fermi level are averaged over about 0.1 eV, so beside a steep edge they take in its tail.", "The rest of the states lies in shells that aren't named, such as most elements' outer s, or in no orbital, as between the atoms. Most metals' empty p shells aren't projected on, so their neighbours' counts and shares take in part of that weight.", "The d shell of La is wide enough to take in part of the neighbours' states, so its weight in the filled states and at the Fermi level can be too high.", "The f shell of La is empty in the free atom, so its count is mixed in from other states, and its weight in the filled states and at the Fermi level depends much on the projection."], "values": {"filled_shells": {"La 5d": {"electrons_per_atom": 1.2, "centre_eV": -4.52, "lower_mark_eV": -6.3, "upper_mark_eV": -2.1}, "La 4f": {"electrons_per_atom": 0.2, "centre_eV": -3.21, "lower_mark_eV": -5.5, "upper_mark_eV": -1.1}, "Mo 4d": {"electrons_per_atom": 3.9, "centre_eV": -4.63, "lower_mark_eV": -6.8, "upper_mark_eV": -0.6}, "O 2p": {"electrons_per_atom": 4.9, "centre_eV": -4.62, "lower_mark_eV": -6.7, "upper_mark_eV": -2.7}, "N 2p": {"electrons_per_atom": 3.9, "centre_eV": -4.05, "lower_mark_eV": -6.3, "upper_mark_eV": -2.0}}, "states_at_the_fermi_level_per_eV_per_atom": 0.14, "mean_states_per_eV_per_atom_in_ranges_from_the_fermi_level": {"−1.5 to 0 eV": 0.14, "−0.3 to 0 eV": 0.14, "0 to 0.3 eV": 0.17, "0 to 1.5 eV": 0.32}, "shares_at_the_fermi_level_percent": {"Mo 4d": 61, "N 2p": 24, "La 5d": 6, "La 4f": 4, "O 2p": 4, "the rest": 2}, "states_at_the_fermi_level_per_eV_per_atom_of_its_element": {"La 5d": 0.042, "La 4f": 0.025, "Mo 4d": 0.42, "O 2p": 0.025, "N 2p": 0.082}}, "structure": {"cell": {"a": 7.929, "b": 7.944, "c": 11.314, "beta": 134.43}, "sites": [["La", "4e", 0.0198, 0.2383, 0.0085], ["La", "4e", 0.479, 0.7369, 0.4894], ["Mo", "4e", 0.0276, 0.0022, 0.2674], ["Mo", "4e", 0.4924, 0.5044, 0.2326], ["O", "4e", 0.2089, 0.5254, 0.5], ["O", "4e", 0.2974, 0.0223, 0.7975], ["N", "4e", 0.0033, 0.7492, 0.2313], ["N", "4e", 0.2212, 0.5206, 0.9998], ["N", "4e", 0.2872, 0.0173, 0.287], ["N", "4e", 0.4923, 0.2481, 0.2258]], "relaxed_in": "r²SCAN", "starting_structure": "a calculated one from the Open Quantum Materials Database"}, "ground_state": {"method": "r²SCAN", "program": "our DFT code", "energy_above_hull_meV_per_atom": 0, "magnetic_order": "none"}, "notes_on_the_results": {"notes": ["Within 1.5 eV of the Fermi level the density of states, per eV and atom and averaged over about 0.1 eV, is highest (0.59) at +1.25 eV. Within 1.5 eV of the Fermi level it is lowest (0.010) at −1.30 eV."]}, "run_times": {"this_property": ["Our DFT code, r²SCAN single point with density of states (40 atoms, 5×5×5 k-mesh, 648-point k-mesh for the density of states): 3.1 min on 16 vCPUs (AMD EPYC)."]}}